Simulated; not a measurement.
{"material": "amorphous SiO₂/largely crystalline HfO₂ with an oxide layer of La, at 10.9×10¹⁴ cations/cm²", "family": "thinner and thicker dipole layers between amorphous silica and largely crystalline hafnia", "design": {"dopant": "La", "codopant": null, "share": 50, "cations": 12}, "added_cations_1e14_per_cm2": {"La": 10.88}, "method": "Learned potentials made this structure. NEP89 quenched the two films, and PET-MAD relaxed them, and then, with every mass set to 25 u, melted the middle of the stack at 5000 K, held it at 3200 K for 4.5 ps, cooled it to 1400 K in 9 ps and then to 100 K, and relaxed it. r²SCAN at 500 eV (PAW, Γ point, dipole correction) then relaxed it for up to 12 steps, towards 0.12 eV/Å. Atoms tagged 0 stayed where the potentials put them, and those tagged 2 moved as one body. The undoped stacks' and crystalline oxides' values were calculated beforehand in the DFT code, with the same PAW files. A threshold shift is the vacuum step of a blank, which is the same stack with a layer of HfO₂, less this stack's. The blank's layer has as many cations as this one. What HSE06 adds to the blank is taken from a blank with eight. No cell was tested for whether bonds still join the silica to the hafnia.", "check_against_measurements": "At this dose the method failed its check. With La, Al and Y, mean shifts from the blank were 0.37 V off, where predicting no shift gives 0.29, though the three came out in the measured order. From the stack with no layer, which wasn't the check's zero, they were 0.20 V off. The measured values were interpolated or scaled from other doses, and the other elements and quantities are unchecked at this one. Measured with La alone, in other stacks: −55 mV for each 10¹⁴/cm² (Suarez-Segovia et al., IEEE Electron Device Letters), and −0.35 V from a cap of unknown dose (Sato et al., VLSI Symposium 2008).", "limits": "There is no silicon channel, gate metal or fixed charge, and the layer was put at the interface by hand. The potentials have no explicit long-range electrostatics. PET-MAD's energies favour large dipoles more than r²SCAN's do, so it probably exaggerates differences between layers. The slab's free faces can set its gap. The melt's height is fixed by an assumed volume for each oxide, which the added thickness mostly repeats.", "note": "This is one small glass. Its step scatters from glass to glass by 0.6 to 1.2 V, depending on the layer, so only the mean of many is a prediction. A state's shares are as the DFT code divides it among the atoms, and another division would give other shares.", "zero_of_the_shifts": "The blank only adds HfO₂ to HfO₂, which should shift nothing, yet its vacuum step lies 0.41 ± 0.05 V from that of the stack with no layer, for an unknown cause. So the zero of these shifts is unsure by about that much, and those from the blank were mostly more negative than the measured ones.", "threshold_shift_of_all_cells_V": {"mean": -0.911, "standard_error": 0.063, "cells": 128, "mean_from_the_stack_with_no_layer": -0.501}, "r2SCAN": {"vacuum_step_hafnia_less_silica_eV": -1.237, "slab_gap_eV": 3.919, "highest_filled_state_shares": {"O": 0.93, "Si": 0.01, "Hf": 0.0, "La": 0.06}, "lowest_empty_state_shares": {"O": 0.39, "Si": 0.0, "Hf": 0.61, "La": 0.0}, "threshold_shift_V": -0.231, "largest_force_left_eV_per_angstrom": 0.699, "dopants": {"La": {"effective_coordination_number": 5.53, "oxygen_bond_angstrom": 2.432, "share_of_its_oxygens_on_Si": 0.44, "share_of_its_oxygens_on_Hf": 0.46}}, "Si_O_Si_bridges": 41, "oxygens_on_one_Si": 14, "O_O_bonds": 0}, "structure_from_the_learned_potentials": {"cell_angstrom": [10.5, 10.5, 31.0], "elements": "O O Si O O O O O O O Si O O O Si Si O O Si Si O O Si Si O O Si O Si Si O Si Si Si Si Si O Si Si O Si O Si O O O O O Si O O O O O O Si O O O O O O O Si O O Si O O O O O O Hf Hf Hf O O O Hf O O O O O Hf O O O Hf Hf Hf O O O Hf O O O O O Hf O O O O O O O Hf O O O O Hf O Hf O O Hf Hf O O O Hf O O O O O Hf O Hf Hf Hf Hf O Hf O O O Hf O Hf La O La O La O O O O O O La O O O O O La O La O O La La La O O La La La", "tags": "101000101101001011110110100000111000111111111010111100001000001000010111221122212111221111121222212112122121221211111212211122222221111211122221111111111111111111111111111111", "positions_angstrom": [[8.873, 8.901, 10.162], [10.096, 2.97, 6.191], [10.338, 9.39, 10.76], [10.276, 7.886, 8.314], [8.275, 9.634, 7.671], [0.673, 5.413, 7.433], [7.948, 1.83, 9.933], [6.567, 9.819, 5.526], [0.988, 6.271, 9.895], [0.752, 1.737, 13.18], [7.968, 6.648, 6.54], [6.979, 6.743, 10.625], [10.433, 0.871, 7.735], [6.603, 4.826, 8.532], [8.143, 2.156, 17.261], [10.237, 1.318, 6.181], [7.912, 8.372, 15.524], [4.472, 0.436, 10.331], [10.012, 1.754, 12.174], [1.299, 6.677, 11.46], [8.426, 7.992, 5.684], [3.528, 2.567, 11.426], [4.291, 5.701, 11.81], [3.906, 7.888, 8.09], [0.687, 8.262, 11.557], [9.047, 0.356, 5.556], [1.273, 0.52, 8.566], [5.052, 3.951, 6.71], [8.095, 9.594, 6.058], [8.754, 8.41, 8.623], [5.205, 4.944, 10.706], [4.237, 9.399, 10.908], [3.575, 1.787, 10.017], [2.573, 0.771, 6.027], [4.541, 2.48, 7.161], [5.128, 10.182, 6.191], [5.811, 9.024, 11.39], [4.096, 2.957, 12.93], [6.513, 7.624, 11.912], [3.246, 9.442, 12.13], [6.719, 5.211, 10.106], [2.98, 6.535, 11.422], [8.201, 9.054, 14.087], [3.901, 4.618, 12.955], [0.781, 5.971, 12.776], [2.347, 10.496, 7.462], [8.621, 2.18, 12.88], [4.578, 6.407, 7.941], [8.896, 3.116, 9.962], [3.278, 2.447, 14.21], [7.963, 4.33, 10.635], [10.185, 2.774, 10.922], [7.896, 7.128, 8.109], [5.435, 1.147, 6.873], [3.135, 2.264, 6.365], [9.962, 4.317, 7.153], [6.658, 2.377, 16.631], [4.354, 2.448, 8.768], [2.32, 7.533, 7.851], [6.473, 6.124, 6.183], [8.878, 5.3, 6.43], [1.109, 0.936, 5.346], [4.01, 8.461, 9.6], [0.96, 6.769, 8.326], [9.624, 3.639, 8.6], [4.681, 8.892, 7.076], [5.628, 5.337, 7.334], [2.05, 1.598, 9.496], [3.78, 10.468, 5.267], [9.912, 0.156, 11.682], [5.669, 2.562, 12.977], [0.854, 9.889, 9.62], [5.808, 5.537, 23.722], [7.063, 2.035, 25.304], [8.839, 3.69, 20.115], [5.885, 1.819, 21.661], [8.532, 5.539, 23.909], [5.809, 2.036, 23.722], [5.771, 0.286, 25.678], [3.557, 7.312, 19.981], [5.77, 7.292, 25.678], [1.871, 0.296, 21.701], [8.378, 0.815, 18.174], [10.242, 5.183, 19.856], [0.516, 3.788, 25.67], [9.648, 7.287, 24.197], [2.193, 8.364, 20.909], [10.25, 7.222, 21.943], [3.814, 3.912, 18.334], [3.297, 0.237, 20.268], [8.521, 0.35, 20.302], [7.065, 9.034, 25.304], [7.15, 0.182, 21.868], [3.284, 2.038, 23.918], [5.812, 9.032, 23.72], [9.646, 3.787, 24.196], [0.517, 0.287, 25.671], [7.219, 7.379, 21.582], [8.533, 9.036, 23.91], [4.939, 3.767, 21.937], [7.297, 9.33, 19.736], [4.396, 7.29, 24.208], [9.982, 9.409, 19.917], [8.213, 7.285, 25.727], [2.958, 3.787, 25.73], [4.647, 7.312, 22.017], [5.77, 3.79, 25.679], [1.988, 3.703, 21.861], [8.211, 3.787, 25.722], [1.808, 9.036, 25.304], [9.872, 3.778, 22.022], [0.516, 7.287, 25.671], [1.718, 5.437, 15.612], [10.042, 1.955, 19.978], [6.037, 5.77, 21.628], [4.637, 1.851, 20.086], [0.828, 2.026, 21.572], [0.559, 5.531, 23.714], [4.649, 9.092, 19.922], [1.81, 5.535, 25.302], [7.065, 5.537, 25.303], [6.963, 6.99, 18.102], [4.604, 0.202, 22.061], [7.438, 5.056, 20.365], [9.646, 0.288, 24.198], [3.281, 9.04, 23.918], [2.957, 0.288, 25.733], [3.282, 5.539, 23.916], [0.556, 2.035, 23.716], [8.212, 0.286, 25.725], [4.397, 0.288, 24.209], [9.834, 0.368, 22.067], [3.067, 9.17, 16.871], [0.55, 9.125, 21.6], [6.057, 9.012, 21.47], [4.398, 3.79, 24.207], [2.165, 2.108, 19.906], [3.503, 3.709, 20.296], [2.321, 5.61, 20.305], [0.558, 9.032, 23.716], [8.529, 2.036, 23.91], [1.81, 2.037, 25.302], [2.956, 7.287, 25.731], [0.754, 5.38, 21.6], [0.627, 1.106, 17.806], [2.34, 10.143, 18.619], [0.67, 3.478, 14.783], [7.368, 10.37, 13.737], [6.501, 9.147, 17.212], [5.315, 4.694, 15.752], [4.861, 5.649, 19.995], [2.147, 8.225, 15.241], [1.524, 2.967, 16.929], [9.21, 4.777, 14.817], [10.203, 6.787, 17.47], [7.427, 3.454, 14.544], [1.964, 0.26, 16.011], [7.476, 2.254, 20.551], [8.371, 3.544, 18.155], [4.696, 8.03, 16.254], [4.567, 0.071, 16.973], [6.903, 0.897, 11.74], [5.289, 6.757, 12.618], [3.934, 2.236, 16.51], [7.716, 7.918, 12.911], [9.27, 2.158, 16.089], [3.787, 6.382, 14.994], [1.41, 5.345, 17.913], [6.082, 4.94, 17.902], [9.841, 9.081, 14.025], [2.901, 7.355, 18.114], [8.781, 7.266, 19.411], [1.552, 9.97, 13.765], [10.227, 6.9, 15.121]]}, "structure_after_r2SCAN": {"cell_angstrom": [10.5, 10.5, 31.0], "elements": "O O Si O O O O O O O Si O O O Si Si O O Si Si O O Si Si O O Si O Si Si O Si Si Si Si Si O Si Si O Si O Si O O O O O Si O O O O O O Si O O O O O O O Si O O Si O O O O O O Hf Hf Hf O O O Hf O O O O O Hf O O O Hf Hf Hf O O O Hf O O O O O Hf O O O O O O O Hf O O O O Hf O Hf O O Hf Hf O O O Hf O O O O O Hf O Hf Hf Hf Hf O Hf O O O Hf O Hf La O La O La O O O O O O La O O O O O La O La O O La La La O O La La La", "tags": "101000101101001011110110100000111000111111111010111100001000001000010111221122212111221111121222212112122121221211111212211122222221111211122221111111111111111111111111111111", "positions_angstrom": [[8.874, 8.863, 10.166], [10.096, 2.97, 6.191], [10.353, 9.347, 10.737], [10.276, 7.886, 8.314], [8.275, 9.634, 7.671], [0.673, 5.413, 7.433], [7.972, 1.81, 9.892], [6.567, 9.819, 5.526], [0.995, 6.238, 9.871], [0.88, 1.61, 13.042], [7.968, 6.648, 6.54], [7.014, 6.719, 10.618], [10.433, 0.871, 7.735], [6.603, 4.826, 8.532], [8.386, 1.898, 17.053], [10.237, 1.318, 6.181], [8.086, 8.31, 15.504], [4.484, 0.435, 10.342], [10.089, 1.688, 12.104], [1.308, 6.636, 11.426], [8.426, 7.992, 5.684], [3.507, 2.603, 11.385], [4.31, 5.69, 11.791], [3.906, 7.888, 8.09], [0.727, 8.231, 11.526], [9.047, 0.356, 5.556], [1.273, 0.52, 8.566], [5.052, 3.951, 6.71], [8.095, 9.594, 6.058], [8.754, 8.41, 8.623], [5.222, 4.93, 10.693], [4.297, 9.388, 10.889], [3.581, 1.779, 10.009], [2.573, 0.771, 6.027], [4.541, 2.48, 7.161], [5.128, 10.182, 6.191], [5.87, 9.006, 11.355], [4.16, 2.939, 12.854], [6.554, 7.604, 11.899], [3.322, 9.379, 12.122], [6.74, 5.191, 10.103], [2.986, 6.498, 11.411], [8.304, 8.998, 14.058], [3.969, 4.598, 12.946], [0.745, 5.9, 12.699], [2.347, 10.496, 7.462], [8.727, 2.136, 12.844], [4.578, 6.407, 7.941], [8.916, 3.094, 9.953], [3.386, 2.371, 14.132], [7.98, 4.304, 10.638], [10.232, 2.73, 10.867], [7.896, 7.128, 8.109], [5.435, 1.147, 6.873], [3.135, 2.264, 6.365], [9.962, 4.317, 7.153], [6.906, 2.203, 16.426], [4.354, 2.448, 8.768], [2.32, 7.533, 7.851], [6.473, 6.124, 6.183], [8.878, 5.3, 6.43], [1.109, 0.936, 5.346], [4.037, 8.454, 9.595], [0.96, 6.769, 8.326], [9.624, 3.639, 8.6], [4.681, 8.892, 7.076], [5.628, 5.337, 7.334], [2.056, 1.584, 9.495], [3.78, 10.468, 5.267], [9.886, 0.115, 11.622], [5.729, 2.541, 12.832], [0.862, 9.868, 9.601], [6.138, 5.201, 23.452], [7.393, 1.699, 25.034], [9.2, 3.402, 19.947], [6.204, 1.523, 21.419], [8.862, 5.203, 23.639], [6.139, 1.7, 23.452], [6.101, -0.05, 25.409], [3.801, 6.857, 19.771], [6.1, 6.956, 25.408], [2.216, -0.209, 21.167], [8.537, 0.563, 18.005], [10.522, 4.962, 19.655], [0.846, 3.452, 25.4], [9.978, 6.952, 23.927], [2.181, 7.227, 20.933], [10.318, 6.877, 21.78], [4.133, 3.64, 18.019], [3.746, 0.02, 19.673], [8.795, 0.043, 20.13], [7.395, 8.698, 25.034], [7.448, -0.152, 21.676], [3.614, 1.702, 23.648], [6.142, 8.696, 23.45], [9.976, 3.451, 23.926], [0.847, -0.049, 25.401], [7.457, 7.081, 21.317], [8.863, 8.7, 23.64], [5.236, 3.446, 21.721], [7.463, 9.09, 19.53], [4.726, 6.954, 23.938], [10.158, 9.034, 19.738], [8.543, 6.95, 25.457], [3.288, 3.452, 25.46], [4.928, 6.946, 21.776], [6.1, 3.454, 25.409], [2.318, 3.347, 21.568], [8.541, 3.452, 25.452], [2.138, 8.7, 25.034], [10.253, 3.505, 21.772], [0.846, 6.951, 25.401], [1.92, 5.256, 15.408], [10.38, 1.632, 19.762], [6.348, 5.437, 21.394], [5.078, 1.657, 19.77], [1.23, 1.621, 21.304], [0.889, 5.196, 23.444], [4.777, 8.66, 19.76], [2.14, 5.199, 25.032], [7.395, 5.202, 25.033], [7.091, 6.759, 17.93], [4.899, -0.069, 21.725], [7.744, 4.732, 20.132], [9.976, -0.048, 23.928], [3.611, 8.704, 23.648], [3.287, -0.048, 25.463], [3.612, 5.203, 23.646], [0.886, 1.699, 23.446], [8.542, -0.05, 25.455], [4.727, -0.048, 23.939], [10.186, 0.05, 21.824], [3.141, 8.929, 16.806], [0.857, 8.727, 21.319], [6.284, 8.704, 21.243], [4.728, 3.454, 23.937], [2.534, 1.777, 19.543], [3.826, 3.38, 20.023], [2.63, 5.071, 19.878], [0.888, 8.697, 23.446], [8.859, 1.701, 23.64], [2.14, 1.701, 25.032], [3.286, 6.952, 25.461], [1.129, 5.189, 21.323], [0.778, 0.835, 17.623], [2.268, 9.59, 18.549], [0.779, 3.322, 14.664], [7.445, 10.299, 13.717], [6.658, 8.948, 17.205], [5.674, 4.72, 15.547], [5.145, 5.28, 19.778], [2.142, 8.074, 15.222], [1.693, 2.751, 16.796], [9.343, 4.649, 14.798], [10.401, 6.581, 17.325], [7.487, 3.5, 14.378], [2.363, 0.14, 15.911], [7.877, 1.974, 20.468], [8.679, 3.249, 17.98], [4.825, 8.217, 15.997], [4.518, -0.072, 17.57], [7.003, 0.809, 11.706], [5.309, 6.752, 12.592], [4.031, 1.981, 16.416], [7.758, 7.848, 12.912], [9.576, 1.819, 15.957], [3.988, 6.268, 15.021], [1.588, 5.062, 17.696], [6.417, 4.626, 17.745], [9.94, 9.036, 13.944], [3.263, 6.958, 17.832], [9.004, 6.961, 19.24], [1.669, 9.867, 13.71], [10.361, 6.793, 15.008]]}, "run_times": ["melt and quench of 2 cells with the learned potential PET-MAD, 64 runs (174 atoms): 2,395 to 6,739 s each on 4 vCPUs (AMD EPYC, Intel Xeon).", "r²SCAN relaxation, 128 runs (174 atoms): 139 to 1,175 s each on 16 vCPUs (AMD EPYC, Intel Xeon).", "HSE06 single point, 4 runs (174 atoms): 492 to 1,382 s each on 16 vCPUs (AMD EPYC, Intel Xeon)."]}